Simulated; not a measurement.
{"formula": "KZn(BH4)Cl2", "space_group": "P2_1/m", "property": "surface energy and band edges", "of": {"face": "(0 1 0)", "termination": "H, with KZnBH2Cl2 at 1.04 Å beneath it as cut"}, "method": {"name": "r²SCAN on a slab", "program": "dft"}, "notes": ["The slab is bare and stoichiometric. A learned potential (PET-OMat) chose its cut and starting positions, from which r²SCAN relaxed it, with its middle held.", "The remaining notes are on the crystal's structure and ground state.", "The gap in r²SCAN is typically 20 to 30% too narrow, by our tests."], "caution": "Some of these results are doubtful; see the notes after them.", "values": {"surface_energy_J_per_m2": null, "ionisation_energy_eV": null, "electron_affinity_eV": null}, "structure": {"cell": {"a": 6.414, "b": 6.007, "c": 8.331, "beta": 103.99}, "sites": [["K", "2e", 0.0031, 0.25, 0.2756], ["Zn", "2e", 0.4917, 0.25, 0.6681], ["B", "2e", 0.7196, 0.25, 0.9087], ["H", "2e", 0.6386, 0.25, 0.0247], ["H", "2e", 0.9125, 0.25, 0.9356], ["H", "4f", 0.3414, 0.5761, 0.1722], ["Cl", "2e", 0.1441, 0.25, 0.6645], ["Cl", "2e", 0.5571, 0.25, 0.4162]], "relaxed_in": "r²SCAN", "starting_structure": "a calculated one from the Materials Project", "slab": {"atoms": 54, "thickness_A": 18.0, "surface_cell": {"a": 6.41, "b": 8.33, "gamma": 104.0}}}, "ground_state": {"method": "r²SCAN", "program": "dft", "energy_above_hull_meV_per_atom": 25, "magnetic_order": "none"}, "notes_on_the_results": {"notes": ["More than 3.5 Å below the face, neighbouring atoms move 0.5 Å against each other as the slab relaxes, so it may no longer be a piece of this crystal. So its figures are unreliable, and none is given as a value.", "The cut breaks 3.9 K–Cl (3.22 Å) bonds per nm², besides 3.9 K–H (3.19 Å) and 3.9 Zn–Cl (3.08 Å) contacts, for the two new faces together."], "on_the_method": {"known_error": "None applies, since it gives no value."}}, "run_times": {"this_property": ["The learned potential PET-OMat, first guess at the structure, which DFT may not use (18 atoms): 11 s on 4 vCPUs (AMD EPYC).", "The learned potential PET-OMat, screening and relaxations of candidate slabs, 4 runs (at most 128 atoms): from 72 s (1 face) to 10 min (16 faces) on 16 vCPUs (AMD EPYC), summing to 16 min.", "r²SCAN relaxation in a fixed cell, 6 runs (6 k-points, cell with vacuum): from 12 s (36 atoms, 6 steps) to 36 s (54 atoms, 13 steps) on 16 vCPUs, summing to 2.0 min.", "r²SCAN single point, 6 runs (12 k-points, cell with vacuum): from 10 s (36 atoms) to 20 s (54 atoms) on 16 vCPUs, summing to 88 s.", "r²SCAN single point, 5 runs: from 12 s (18 atoms, 48 k-points) to 37 s (36 atoms, 4 k-points, cell with vacuum) on 4 vCPUs (Intel Xeon), summing to 1.9 min.", "r²SCAN single point with band energies, 3 runs (54 atoms, 12 k-points, cell with vacuum): from 28 s (bands at 14 k-points) to 38 s (bands at 16 k-points) on 16 vCPUs, summing to 1.7 min.", "r²SCAN single point with band energies, 2 runs (18 atoms, bands at 1 k-point): 7 s (18 k-points) and 14 s (24 k-points) on 4 vCPUs (Intel Xeon).", "HSE06 single point with band energies (18 atoms, 18 k-points, bands at 1 k-point): 12 s on 16 vCPUs (AMD EPYC).", "HSE06 single point, 2 runs (36 atoms, 4 k-points, cell with vacuum): 29 to 32 s each on 16 vCPUs (AMD EPYC).", "Together these used 6.1 vCPU-hours.", "These runs were for 3 cuts of its faces together."]}}